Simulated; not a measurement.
{"property": "core-level binding energies and their shifts (XPS)", "surface": "bare Rh(111)", "species": "WF6 (tungsten hexafluoride), adsorbed whole. Its W is bonded to 1 Rh of the surface; 3 of its F are each bonded to 1 Rh of the surface.", "structure_from": "r²SCAN+rVV10 in our DFT code relaxed it, after a search with a learned potential. It's the lowest structure found in which the adsorbate stays whole, and its reactions, which may lead lower, weren't searched for. In that functional it lies at -0.76 eV from the clean slab and the free adsorbate.", "series": ["Core levels after adsorption of compounds of W on bare Rh(111), changing the ligands", "Core levels after adsorption of the compounds MF6 on bare Rh(111), changing the central atom M", "Core levels after adsorption of WF6 on the close-packed faces of bare metals, changing the metal"], "slab": "The slab was cut from the bulk crystal, with 4 atomic layers. The lowest 2 are held at the bulk's places. Here its cell has 64 Rh, W and 6 F in all, on 0.99 nm², which makes 1.01 of the added species per nm².", "definition": "A binding energy is the energy that takes one electron out of that atom's core shell, with the other electrons relaxed and the nuclei held, as in the main line of an X-ray photoelectron spectrum (XPS). It counts from the Fermi level. For a shift from a gas, the clean face's work function is added. A shift is this line less the other, so that a positive one is a higher binding energy. Its initial-state part is the change in the depth of the shell's Kohn–Sham level without a hole, and its final-state part is the rest, which is negative where the hole is better screened. Satellites, multiplets and vibrations are left out.", "method": "Plane-wave PAW DFT in VASP 6.6.1, in r²SCAN, RPBE and PBEsol, all on that one structure, with a cutoff of 450 eV, real-space projectors, Gaussian smearing of 0.15 eV, a Γ-centred 3×3 mesh, and the Coulomb kernel cut off across the vacuum. The PAW files are Rh, W_sv_GW and F. Each energy is the difference of two self-consistent total energies, with and without the hole (ΔSCF). The hole is spherical and has no spin, and the rest of the core is frozen. The runs have no spin. The electron goes to the Fermi level. Our own classical correction, for a charge and its mirror image with the calculated dipole, takes out the repulsion of the hole's periodic images. Charges are Bader's, from critic2, and count the hole's own. They're only a rough guide to a shift, since a hole makes its atom's basin swell, and the border between two atoms of one element moves easily. So a species' gain of Bader electrons overstates what the hole draws from the slab, most of all where its atom is bonded to the surface. A bond here is a distance within about 0.4 Å of the sum of two covalent radii.", "scale": "The calculation gives only differences, so each functional is made to match one measured line of each element, which no shift depends on: W 4f7/2 at 31.4 eV from the Fermi level in tungsten (as given by the X-Ray Data Booklet); F 1s at 694.31 eV in HF gas (as given by Beach, 1985); Rh 3d5/2 at 307.2 eV from the Fermi level in rhodium (as given by the X-Ray Data Booklet).", "known_errors": "Our lab check was on faces of metals, clean and with atoms or small molecules. r²SCAN missed 19 measured shifts of the substrate's own top atoms by 0.07 eV on average, or 20% of their mean size (RPBE by 0.06 eV and PBEsol by 0.06 eV), and by 0.1 at most, and had the right sign in 15 of the 15 of 0.2 eV or more. It missed 34 binding energies by 0.20 eV on average, or 0.05% (RPBE by 0.26 eV and PBEsol by 0.27 eV), and by 0.7 at most. In a change of those from one species or surface to another it missed by 0.29 eV, or 23% of the changes' mean size. That met our own marks. It had no case like this one, with such a species on this sort of substrate, so these values' errors may be larger. A transition metal's own line in a compound is less sure: r²SCAN missed 6 measured shifts of Ti, Cr, Fe and Co between gases by 0.45 eV on average, or 18% (HSE06 by 0.30 eV). The scale of W is set in a metallic crystal, and carries over to other materials less well. On such scales r²SCAN's binding energies of gases were off from measurements by -0.1 to +0.1 eV for Sn, -1.2 to -0.3 eV for Ti, -1.1 to -0.3 eV for Cr, +0.3 to +0.4 eV for Fe and +0.2 to +0.9 eV for Co (at most 0.3%), and no other element was tested. A distance between such a line and another element's has that error too, and shifts between like compounds should be surer. On the molecules by which we chose the PAW files, r²SCAN's shifts differed on average from those of all-electron PySCF, whose whole core relaxes, by 0.07 eV for W (1%; 4 molecules; 0.03 eV in the final-state part alone) and 0.03 eV for F (3%; 8 molecules; 0.01 eV in the final-state part alone). No all-electron calculation has tested the frozen core of Rh. In tests on Al, Cu or Ru, a line moved by 0.02 eV on average and 0.07 at most with the holes twice as far apart, at the same coverage (6 holes, in PBEsol); by 0.01 eV on average and 0.02 at most with a finer k-mesh (6 holes, in PBEsol); by 0.04 eV on average and 0.14 at most with a cutoff of 600 eV and exact projectors (6 holes, in r²SCAN). At the top of a tall species the holes' distance moved one by 0.11 eV. No thicker slab of a metal was tested. No shift of a surface species from a free molecule was checked against measurements, and such a one also has the error of the face's vacuum level. The lines are for this coverage, and include the field of the species in the other cells. In three PBEsol tests outside metals, a quarter of the coverage moved a line by 0.14 to 0.37 eV, or 14 to 27% of the species' change to the vacuum level. A line also depends on its structure: bonds 0.02 Å shorter moved one molecule's Hf 4f by 0.22 eV.", "substrate": {"about": "Its own lines are of a hole in a supercell of 64 atoms of the bulk crystal, at the slab's calculated lattice. The scales' crystals have lattices of their own, so even a pure metal's line can differ a little from the one that sets its scale.", "binding_energy_eV": {"Rh 3d5/2": {"r²SCAN": 307.22, "RPBE": 307.22, "PBEsol": 307.22}}, "clean_face's_work_function_eV": {"r²SCAN": 5.14, "RPBE": 4.97, "PBEsol": 5.29}, "work_function_with_the_species_in_r²SCAN_eV": 6.34}, "lines": [{"line": "W 4f7/2", "atom": "W1", "which_is": "W in WF6, bonded to 6 F, and to Rh of the surface", "atoms_like_it_with_itself": 1, "bond_lengths_ang": {"F": [1.87, 1.87, 1.87, 2.04, 2.05, 2.07], "surface Rh": [2.35]}, "height_over_the_clean_face's_outermost_heavy_atom_ang": 2.4, "binding_energy_eV": {"r²SCAN": 34.34, "RPBE": 34.14, "PBEsol": 34.07}, "shifts": [{"from": "free WF6's W bonded to 6 F", "eV": {"r²SCAN": -6.39, "RPBE": -6.07, "PBEsol": -5.82}, "initial-state_part_in_r²SCAN_eV": -2.36, "final-state_part_in_r²SCAN_eV": -4.03}], "in_r²SCAN": {"bader_charge_without_and_with_the_hole_e": [2.91, 2.55], "species'_gain_of_bader_electrons_with_the_hole": 1.12, "correction_for_the_hole's_images_already_included_eV": 0.0}}, {"line": "F 1s", "atom": "F2", "which_is": "F in WF6, bonded to W, and to Rh of the surface", "atoms_like_it_with_itself": 3, "bond_lengths_ang": {"W": [2.04], "surface Rh": [2.17]}, "height_over_the_clean_face's_outermost_heavy_atom_ang": 2.2, "binding_energy_eV": {"r²SCAN": 683.4, "RPBE": 683.37, "PBEsol": 683.47}, "shifts": [{"from": "free WF6's F bonded to W", "eV": {"r²SCAN": -4.86, "RPBE": -4.79, "PBEsol": -4.58}, "initial-state_part_in_r²SCAN_eV": -1.96, "final-state_part_in_r²SCAN_eV": -2.9}], "in_r²SCAN": {"bader_charge_without_and_with_the_hole_e": [-0.65, -0.02], "species'_gain_of_bader_electrons_with_the_hole": 0.56, "range_of_the_like_atoms'_initial-state_shifts_from_this_one_eV": [-0.04, 0.03], "correction_for_the_hole's_images_already_included_eV": -0.01}}, {"line": "F 1s", "atom": "F3", "which_is": "F in WF6, bonded to W", "atoms_like_it_with_itself": 3, "bond_lengths_ang": {"W": [1.87]}, "height_over_the_clean_face's_outermost_heavy_atom_ang": 2.9, "binding_energy_eV": {"r²SCAN": 683.64, "RPBE": 683.66, "PBEsol": 683.69}, "shifts": [{"from": "free WF6's F bonded to W", "eV": {"r²SCAN": -4.62, "RPBE": -4.51, "PBEsol": -4.36}, "initial-state_part_in_r²SCAN_eV": -2.0, "final-state_part_in_r²SCAN_eV": -2.62}], "in_r²SCAN": {"bader_charge_without_and_with_the_hole_e": [-0.6, 0.02], "species'_gain_of_bader_electrons_with_the_hole": 0.65, "range_of_the_like_atoms'_initial-state_shifts_from_this_one_eV": [-0.02, 0.05], "correction_for_the_hole's_images_already_included_eV": -0.04}}, {"line": "Rh 3d5/2", "atom": "Rh4", "which_is": "surface Rh bonded to 9 Rh, and to W of the species", "atoms_like_it_with_itself": 1, "bond_lengths_ang": {"Rh": "2.69 to 2.75", "species W": [2.35]}, "height_over_the_clean_face's_outermost_heavy_atom_ang": 0.1, "binding_energy_eV": {"r²SCAN": 307.31, "RPBE": 307.24, "PBEsol": 307.19}, "shifts": [{"from": "the substrate's own line", "eV": {"r²SCAN": 0.09, "RPBE": 0.02, "PBEsol": -0.03}, "initial-state_part_in_r²SCAN_eV": -0.42, "final-state_part_in_r²SCAN_eV": 0.51}], "in_r²SCAN": {"bader_charge_without_and_with_the_hole_e": [-0.29, -0.37], "correction_for_the_hole's_images_already_included_eV": 0.0}}, {"line": "Rh 3d5/2", "atom": "Rh5", "which_is": "surface Rh bonded to 9 Rh, and to F of the species", "atoms_like_it_with_itself": 3, "bond_lengths_ang": {"Rh": "2.64 to 2.73", "species F": [2.17]}, "height_over_the_clean_face's_outermost_heavy_atom_ang": 0.1, "binding_energy_eV": {"r²SCAN": 306.98, "RPBE": 306.95, "PBEsol": 306.97}, "shifts": [{"from": "the substrate's own line", "eV": {"r²SCAN": -0.24, "RPBE": -0.27, "PBEsol": -0.25}, "initial-state_part_in_r²SCAN_eV": -0.28, "final-state_part_in_r²SCAN_eV": 0.04}], "in_r²SCAN": {"bader_charge_without_and_with_the_hole_e": [0.16, 0.03], "range_of_the_like_atoms'_initial-state_shifts_from_this_one_eV": [-0.01, 0.11], "correction_for_the_hole's_images_already_included_eV": 0.0}}], "agreement_of_the_functionals": {"shifts_whose_sign_they_agree_on": 4, "shifts_whose_sign_they_disagree_on": 0, "other_shifts_within_0.1_eV_of_zero_in_one_or_more": 1, "their_mean_span": "0.25 eV, or 8% of the shifts' mean size"}, "clean_face's_top_atoms'_binding_energies_in_r²SCAN_eV": ["Rh bonded to 9 Rh, 0.0 Å deep: 306.79", "Rh bonded to 12 Rh, 2.2 Å deep: 307.41"], "structure": {"about": "In Å, with z along the outward normal. The atoms with lines are numbered, and the rest of the species and the slab's nearest atoms follow.", "cell_ang": [[10.714, 0.0, 0.0], [-5.357, 9.279, 0.0], [0.0, 0.0, 21.0]], "atoms": ["W1 0.00 0.00 0.00", "F2 -1.28 1.56 -0.26", "F3 0.30 -1.78 0.49", "Rh4 -0.14 -0.31 -2.32", "Rh5 -1.51 2.01 -2.37", "F -1.71 -0.62 0.43", "F 1.04 1.76 -0.38", "F 0.42 0.66 1.70", "F 2.00 -0.37 -0.27", "Rh 1.22 2.04 -2.42", "Rh 2.55 -0.33 -2.36", "Rh -2.80 2.76 -4.55", "Rh -4.18 2.01 -2.43", "Rh -2.83 4.34 -2.43", "Rh -0.14 2.77 -4.56", "Rh -1.49 -2.63 -2.43", "Rh -2.84 -0.33 -2.43", "Rh 1.19 -2.65 -2.43", "Rh -1.48 0.46 -4.59", "Rh -0.15 4.36 -2.44", "Rh 1.20 0.46 -4.59", "Rh -0.14 -1.85 -4.59", "Rh -6.82 2.02 -2.44"]}, "run_times": ["the ground state of a slab in VASP, in PBEsol and then RPBE and then r²SCAN (71 atoms): 2,318 s on 16 vCPUs (AMD EPYC).", "a core hole of a slab in VASP, in PBEsol and then RPBE and then r²SCAN, 5 runs (71 atoms): 2,043 to 2,889 s each on 16 vCPUs (AMD EPYC, Intel Xeon)."]}